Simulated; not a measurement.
{"material": "LuNi2Si2", "space_group": "I4/mmm (139)", "method": "Plane-wave PAW DFT in our DFT code, on a perfect, fully ordered crystal, which may really be disordered, or stable only at another pressure or temperature. The main method, r²SCAN, relaxed it at 0 K within its space group, and searched its primitive cell for a lower electronic or magnetic state. Its Fermi surface is in r²SCAN, PBEsol, LAK (the meta-GGA of Lebeda, Aschebrock and Kümmel), HSE06 and r²SCAN with spin–orbit coupling, all from that structure and any moments, with no further search. Spin–orbit coupling is left out unless it's named. The interpolated bands were cut into sheets at a row of energies, for a thermal mean at 295 K, and Chambers's formula was summed over the electrons' semiclassical orbits on them, without magnetic breakdown. Except in any section on phonons, the scattering isn't calculated. Every state is assumed to have either the same mean free path λ or the same relaxation time, whose size then cancels from the weak-field Hall coefficient.", "definitions": "The Hall tensor R is that of E = (R B) × J, and is negative for electrons. Its mean is a third of its trace. The Hall density is 1/|eR|, from that mean, and counts the carriers only for a single round pocket. ρλ is the resistivity times an equal path, and its mean is that of the mean conductivity. The Hall mobility is the size of the mean R over the mean resistivity, so in an anisotropic metal it mixes directions. It's left out where the anisotropy is extreme, or puts it above the mobility for every choice of axes. The ballistic conductance is per area of the named plane. x lies along a, y in the plane of a and b, and z at right angles to both.", "tests": "Our tests, as shares of a Hall tensor's largest component (or of 0.5e-10 m³/C, if that is more), for assumed scattering: in the main method, finer meshes and sheets moved about 4,000 metals' tensors at 0 K by a median 0.3%, about one in 100 by over 10%, and the worst by 56%. Our own sum over the triangles stands in for the orbits where the usual sheets failed, where ρλ differs over tenfold between directions, or where the tensors at 0 and 295 K lie very far apart. In PBEsol, VASP with BoltzTraP2 repeated 131 cells of up to 8 atoms within a median 2.5% for equal paths and 5% for equal times, though a tenth were over about 20% off, and the worst 73%. The finer settings moved the mean transverse magnetoresistance at 100 T nm by a median 0.3% of itself and up to 20%, where it's over 0.001%. HSE06's k-mesh is twice as coarse as the others', and neither it nor the phonons' meshes were tested.", "lab_check": "Our Hall coefficients missed their lab check, which was fixed beforehand for equal paths. In 15 nonmagnetic compounds at room temperature, two of them silicides and none an aluminide, the main method's differed from the measured ones by a median 59%, with one sign wrong, and 5 of 14 elements' signs were wrong too. For equal times the compounds' differed by 57%, with no sign wrong. With the phonons' own scattering they differed by 39%, with no sign wrong, in the 14 that gave a value. Most of the measurements are of films or were read off figures, and three doubtful ones were left out. Other studies of three of our worst misses, which we looked for only afterwards, differ from those used by up to tenfold and lie nearer to ours, so these figures may overstate our errors up to twofold.", "series": ["Crystals in I4/mmm with 2 Ni, 2 Si and 1 X in the primitive cell: Hall coefficients", "Crystals in I4/mmm with 1 Lu, 2 Si and 2 X in the primitive cell: Hall coefficients"], "doubts": ["Some of these results are doubtful; see the notes after them."], "with_the_phonons'_scattering": "Its phonons weren't calculated, so its stability is unchecked too.", "Hall_coefficient_at_295_K_for_assumed_scattering_1e-10_m3_C": {"r²SCAN": {"equal_mean_free_paths": {"field along a": 0.534, "field along c": -0.674, "mean": 0.131}, "equal_relaxation_times": {"field along a": 1.16, "field along c": -1.37, "mean": 0.318}}, "PBEsol": {"equal_mean_free_paths": {"field along a": 0.55, "field along c": -0.615, "mean": 0.162}, "equal_relaxation_times": {"field along a": 1.19, "field along c": -1.31, "mean": 0.355}}, "LAK": {"equal_mean_free_paths": {"field along a": 0.37, "field along c": -0.81, "mean": -0.023}, "equal_relaxation_times": {"field along a": 1.13, "field along c": -1.46, "mean": 0.267}}, "HSE06": {"equal_mean_free_paths": {"field along a": 0.581, "field along c": -0.591, "mean": 0.19}, "equal_relaxation_times": {"field along a": 1.08, "field along c": -1.05, "mean": 0.37}}, "r²SCAN with spin–orbit coupling": {"equal_mean_free_paths": {"field along a": 0.556, "field along c": -0.669, "mean": 0.147}, "equal_relaxation_times": {"field along a": 1.24, "field along c": -1.32, "mean": 0.387}}}, "its_mean_for_equal_paths": {"sign": "It's within 0.05e-10 m³/C of zero in at least one method, so its sign is unsure.", "range_across_methods_1e-10_m3_C": 0.213, "as_percent_of_their_mean_size": 160.0}, "from_that_mean": {"r²SCAN": {"sign": "as of holes", "Hall_density_1e22_per_cm3": 47.6, "Hall_density_per_atom": 6.78, "Hall_mobility_for_each_nm_of_path_cm2_V_s": 0.135}, "PBEsol": {"sign": "as of holes", "Hall_density_1e22_per_cm3": 38.6, "Hall_density_per_atom": 5.5, "Hall_mobility_for_each_nm_of_path_cm2_V_s": 0.167}, "HSE06": {"sign": "as of holes", "Hall_density_1e22_per_cm3": 32.8, "Hall_density_per_atom": 4.67, "Hall_mobility_for_each_nm_of_path_cm2_V_s": 0.197}, "r²SCAN with spin–orbit coupling": {"sign": "as of holes", "Hall_density_1e22_per_cm3": 42.4, "Hall_density_per_atom": 6.04, "Hall_mobility_for_each_nm_of_path_cm2_V_s": 0.151}}, "by_band_in_r²SCAN_for_equal_paths": {"about": "The bands near the Fermi level, upwards in energy, but for those with next to no part. Two that a screw axis sticks together on a face of the zone count as one.", "bands": [{"percent_of_the_conductivity": 20.8, "part_of_the_mean_Hall_coefficient_1e-10_m3_C": 0.681}, {"percent_of_the_conductivity": 56.6, "part_of_the_mean_Hall_coefficient_1e-10_m3_C": 0.138}, {"percent_of_the_conductivity": 22.7, "part_of_the_mean_Hall_coefficient_1e-10_m3_C": -0.688}]}, "magnetoresistance": {"about": "The rise of the resistivity in a field, in % and to no finer than 0.001, for equal paths. It depends only on the field times the path. A mean is over fields and currents along x, y and z. These values have no lab check.", "transverse_mean": {"r²SCAN": {"100 T nm": 0.83, "1000 T nm": 24.0}, "PBEsol": {"100 T nm": 0.82, "1000 T nm": 24.0}, "LAK": {"100 T nm": 0.89, "1000 T nm": 24.0}, "HSE06": {"100 T nm": 0.83, "1000 T nm": 22.0}, "r²SCAN with spin–orbit coupling": {"100 T nm": 0.76, "1000 T nm": 23.0}}, "longitudinal_mean": {"r²SCAN": {"100 T nm": 0.43, "1000 T nm": 11.0}, "PBEsol": {"100 T nm": 0.42, "1000 T nm": 11.0}, "LAK": {"100 T nm": 0.49, "1000 T nm": 13.0}, "HSE06": {"100 T nm": 0.44, "1000 T nm": 12.0}, "r²SCAN with spin–orbit coupling": {"100 T nm": 0.38, "1000 T nm": 11.0}}, "in_r²SCAN_at_100_T_nm": {"field along x": {"current along x": 0.45, "current along y": 0.7, "current along z": 1.2}, "field along y": {"current along x": 0.7, "current along y": 0.45, "current along z": 1.2}, "field along z": {"current along x": 0.61, "current along y": 0.61, "current along z": 0.4}}}, "Fermi_surface": {"r²SCAN": {"rho_lambda_1e-16_ohm_m2": {"along a": 11.5, "along c": 7.39, "mean": 9.71}, "mean_speed_1e5_m_s": 5.38, "ballistic_conductance_1e15_S_m2": {"(001)": 0.88, "(100)": 0.701, "(110)": 0.666, "(101)": 0.745, "(111)": 0.696}}, "PBEsol": {"rho_lambda_1e-16_ohm_m2": {"along a": 11.4, "along c": 7.37, "mean": 9.66}, "mean_speed_1e5_m_s": 5.17, "ballistic_conductance_1e15_S_m2": {"(001)": 0.884, "(100)": 0.705, "(110)": 0.671, "(101)": 0.749, "(111)": 0.701}}, "LAK": {"rho_lambda_1e-16_ohm_m2": {"along a": 11.4, "along c": 7.58, "mean": 9.78}, "mean_speed_1e5_m_s": 5.23, "ballistic_conductance_1e15_S_m2": {"(001)": 0.864, "(100)": 0.703, "(110)": 0.665, "(101)": 0.743, "(111)": 0.694}}, "HSE06": {"rho_lambda_1e-16_ohm_m2": {"along a": 11.9, "along c": 7.09, "mean": 9.69}, "mean_speed_1e5_m_s": 7.07, "ballistic_conductance_1e15_S_m2": {"(001)": 0.906, "(100)": 0.689, "(110)": 0.655, "(101)": 0.742, "(111)": 0.686}}, "r²SCAN with spin–orbit coupling": {"rho_lambda_1e-16_ohm_m2": {"along a": 11.6, "along c": 7.46, "mean": 9.77}, "mean_speed_1e5_m_s": 5.35, "ballistic_conductance_1e15_S_m2": {"(001)": 0.873, "(100)": 0.697, "(110)": 0.665, "(101)": 0.74, "(111)": 0.694}}}, "at_0_K": {"Hall_coefficient_1e-10_m3_C": {"r²SCAN": {"equal_mean_free_paths": {"field along a": 0.36, "field along c": -0.557, "mean": 0.054}, "equal_relaxation_times": {"field along a": 1.12, "field along c": -1.4, "mean": 0.281}}}, "largest_change_of_a_component_with_finer_meshes_and_sheets_in_r²SCAN": {"equal_mean_free_paths": {"1e-10_m3_C": 0.002, "percent_of_the_largest_component": 0.3}, "equal_relaxation_times": {"1e-10_m3_C": 0.0, "percent_of_the_largest_component": 0.0}}}, "second_code": {"method": "VASP 6.6.1's PBEsol bands on the same structure, interpolated by BoltzTraP2 and summed at 295 K by our own code. That interpolation converges slowly where bands cross, so its values on a coarser mesh are given too.", "Hall_coefficient_1e-10_m3_C_from_6000_distinct_k_points": {"equal_mean_free_paths": {"field along a": 0.564, "field along c": -0.58, "mean": 0.183}, "equal_relaxation_times": {"field along a": 1.23, "field along c": -1.28, "mean": 0.396}}, "Hall_coefficient_1e-10_m3_C_from_2736_distinct_k_points": {"equal_mean_free_paths": {"field along a": 0.57, "field along c": -0.558, "mean": 0.194}, "equal_relaxation_times": {"field along a": 1.22, "field along c": -1.29, "mean": 0.383}}, "largest_difference_from_dft's_PBEsol_as_percent_of_its_largest_component": {"equal_mean_free_paths": 5.8, "equal_relaxation_times": 3.7}}, "copper_calculated_likewise": {"Hall_coefficient_at_295_K_1e-10_m3_C": {"with_the_phonons'_scattering": {"r²SCAN": -0.399, "PBEsol": -0.389, "RPBE": -0.477}, "equal_mean_free_paths": {"r²SCAN": -0.357, "PBEsol": -0.358, "LAK": -0.35, "HSE06": -0.375}, "equal_relaxation_times": {"r²SCAN": -0.452, "PBEsol": -0.453, "LAK": -0.444, "HSE06": -0.472}}, "transverse_magnetoresistance_at_100_T_nm_percent": {"r²SCAN": 0.027, "PBEsol": 0.027, "LAK": 0.027, "HSE06": 0.028}}, "structure_in_r²SCAN": {"conventional_cell": {"lengths_A": [3.8829, 3.8829, 9.4538], "angles_deg": [90.0, 90.0, 90.0]}, "primitive_vectors_A": [[-1.9415, 1.9415, 4.7269], [1.9415, -1.9415, 4.7269], [1.9415, 1.9415, -4.7269]], "fractional_sites": [["Lu", 0.0, 0.0, 0.0], ["Ni", 0.75, 0.25, 0.5], ["Ni", 0.25, 0.75, 0.5], ["Si", 0.3747, 0.3747, 0.0], ["Si", 0.6253, 0.6253, 0.0]]}, "notes_on_the_results": {"doubts": ["In r²SCAN its bands' parts of the mean Hall coefficient for equal paths nearly cancel, so unequal scattering could change even its sign."]}, "run_times": ["r²SCAN relaxation of the crystal, with a search for lower electronic states, in our DFT code (5 atoms): 615 s on 32 vCPUs (Intel Xeon).", "r²SCAN Fermi sheets at 295 K, with their orbits in a magnetic field, in our DFT code (5 atoms): 722 s on 16 vCPUs (AMD EPYC 9755).", "r²SCAN Fermi sheets at 0 K, with their orbits in a magnetic field, in our DFT code, 2 runs (5 atoms): 46 to 144 s each on 16 vCPUs (AMD EPYC 9755).", "PBEsol Fermi sheets at 295 K, with their orbits in a magnetic field, in our DFT code (5 atoms): 234 s on 16 vCPUs (AMD EPYC 9755).", "LAK Fermi sheets at 295 K, with their orbits in a magnetic field, in our DFT code (5 atoms): 164 s on 16 vCPUs (Intel Xeon).", "HSE06 Fermi sheets at 295 K, with their orbits in a magnetic field, in our DFT code (5 atoms): 345 s on 16 vCPUs (AMD EPYC 9755).", "r²SCAN with spin–orbit coupling Fermi sheets at 295 K, with their orbits in a magnetic field, in our DFT code (5 atoms): 302 s on 16 vCPUs (AMD EPYC 9755)."]}